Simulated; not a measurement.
{"material": "amorphous As₂₇Ge₂₁Si₁₈Se₃₄", "nominal_atomic_percent": {"As": 27.0, "Ge": 21.0, "Se": 34.0, "Si": 18.0}, "how_its_cells_were_made": "A learned potential (a NEP) cooled 6 melts of about 99 atoms (starting temperature 1200 K) at 0.7 K/ps, under 0.3 GPa, and another, PET-MAD, annealed them. VASP, in r²SCAN+rVV10 without spin, then relaxed each glass's atoms and volume at 0 K. The melts were cooled under a load, which was chosen to bring six trial glasses near their measured densities. So fast a quench leaves more disorder than a real glass has, and the composition may really crystallise or unmix.", "cells": 6, "density": {"method": "The volume that VASP's r²SCAN+rVV10 gave after the learned potential's quench.", "known_error": "It was about 4% under the measured density in 32 chalcogenide glasses and films.", "g_per_cm3": 4.27}, "thermal_conductivity": {"method": "Calculated by the harmonic theory of Allen and Feldman, in r²SCAN+rVV10 without spin, by our plane-wave PAW DFT code. That relaxed each cell's atoms again at its volume, to 0.003 eV/Å, and found its force constants by perturbation theory, at 300 eV and Γ. They were interpolated to 4×4×4 wavevectors, with the long-ranged forces of the Born charges. Those forces are left out in cells 3 and 5, where the filled and empty levels at that k-point, which may be a defect's, lie within 0.5 eV, and the levels there are smeared by 0.05 eV. A mode's diffusivity sums its couplings to the others by the heat flux, and we gave that sum's delta function a Gaussian's standard deviation of 0.5 to 0.53 meV, which is four spacings of the lower half of the modes. The modes have Bose–Einstein statistics, and the structure is frozen at every temperature. Anharmonicity, the long free paths of sound waves, any electrons' heat and a film's interfaces are left out.", "known_error": "It usually reads low, and it failed its check on changes. For about 35 chalcogenide glasses and films at room temperature, it gave a median of about 0.75 of the measured value, and 0.6 to 1.15 for eight in ten. Most bulk selenides read about 0.7, as did Ge₂Sb₂Te₅, the best-measured film, while one laboratory's films and two Te-rich glasses mostly read high. It followed the changes among bulk Ge–Ga–Se glasses, but among like tellurides it did worse than assuming none. Other temperatures are unchecked, and many such glasses soften or crystallise below 600 K.", "numerical_tests": "In tests on about ten chalcogenide cells, another k-point moved the value at 300 K by up to 4%, and the recommended 500 eV by about 1% at most. Leaving out the Born charges' forces lowered it by 2 to 6%. VASP's force constants, with our own sum, gave 7% more in one cell. Twice the atoms moved GeSe₂'s by −1 ± 3%.", "at_300_k_w_per_m_k": 0.188, "its_standard_error_over_the_cells": 0.004, "by_cell_at_300_k_w_per_m_k": {"1": 0.197, "2": 0.183, "3": 0.195, "4": 0.198, "5": 0.177, "6": 0.179}, "thermal_diffusivity_at_300_k_mm2_per_s": 0.13, "by_temperature_w_per_m_k": {"100 K": 0.165, "150 K": 0.178, "200 K": 0.184, "250 K": 0.187, "300 K": 0.188, "400 K": 0.19, "500 K": 0.191, "600 K": 0.191}}, "minimum_thermal_conductivity": {"method": "Cahill and Pohl's formula, for comparison, with the speeds of sound from Voigt's averages of VASP's r²SCAN+rVV10 elastic constants. For those a learned potential proposed how the ions follow a strain.", "known_error": "It reads high. For about 35 chalcogenides, the value at 300 K was a median 1.3 times the measured one, and 1.1 to 2.1 for eight in ten. Such cells' Young's moduli average about 14% under the measured ones, so the speeds are probably a little low.", "longitudinal_and_transverse_speeds_km_per_s": [3.06, 1.73], "at_300_k_w_per_m_k": 0.4, "at_high_temperature_w_per_m_k": 0.41}, "thermodynamics": {"method": "Our harmonic sums over the same r²SCAN+rVV10 modes of our DFT code, at constant volume.", "known_error": "They weren't checked against measurements. They leave out anharmonicity, expansion, the glass transition and the configurational entropy.", "heat_capacity_j_per_g_k": {"100 K": 0.225, "150 K": 0.28, "200 K": 0.311, "250 K": 0.329, "300 K": 0.34, "400 K": 0.352, "500 K": 0.358, "600 K": 0.362}, "vibrational_entropy_at_300_k_j_per_k_and_mole_of_atoms": 35.2, "zero_point_energy_mev_per_atom": 34.2}, "vibrations": {"method": "Our sums over the same harmonic r²SCAN+rVV10 modes and Allen–Feldman diffusivities of our DFT code, with the cells pooled. A participation ratio is 1 where all atoms share a mode's energy equally.", "known_error": "They weren't checked against measurements. In four cells of various glasses, VASP's wavenumbers agreed within about 5 cm⁻¹ (root mean square). So small a cell describes the lowest band poorly, and overstates a localised mode's participation ratio.", "columns": ["per cent of the modes", "their mean diffusivity in mm²/s", "per cent of the conductivity at 300 K", "their mean participation ratio at Γ", "per cent of the infrared intensity at Γ, by the Born charges of cells 1, 2, 4 and 6"], "by_wavenumber_per_cm": {"0 to 50": [8.8, 0.425, 31.4, 0.39, 1.5], "50 to 100": [22.7, 0.216, 40.9, 0.44, 5.9], "100 to 150": [17.5, 0.125, 17.9, 0.4, 6.8], "150 to 200": [11.6, 0.048, 4.3, 0.21, 8.9], "200 to 250": [14.7, 0.027, 3.0, 0.15, 12.8], "250 to 300": [7.1, 0.013, 0.7, 0.08, 8.5], "300 to 350": [2.4, 0.008, 0.1, 0.04, 7.7], "350 to 400": [7.2, 0.021, 1.0, 0.06, 27.6], "400 to 450": [6.1, 0.02, 0.7, 0.06, 17.1], "450 to 500": [1.7, 0.005, 0.0, 0.03, 3.0], "500 to 550": [0.2, 0.0, 0.0, 0.02, 0.0]}}, "dielectric_response": {"method": "Perturbation theory in r²SCAN+rVV10 by our DFT code, on one shifted k-point, with the ions' part from the harmonic modes at Γ. One soft mode can dominate that part in a cell, so these are medians over cells 1, 2, 4 and 6.", "known_error": "These weren't checked against measurements, and defect levels in a quenched cell's gap can inflate them. In 99 chalcogenide cells the electronic constant was a median 6% above that of a method in VASP, and the static one 9%. In cells 1, 2, 4 and 6, the program warned that the k-points may be too few for this response.", "electronic_dielectric_constant": 10.5, "static_dielectric_constant": 15.6, "mean_born_charges_e": {"As": -0.5, "Ge": 1.69, "Se": -1.69, "Si": 2.01}}, "run_times": ["r²SCAN+rVV10 relaxation, perturbation theory with a field and Allen–Feldman sums in our DFT code, 4 runs (96 to 99 atoms): 657 to 789 s each on 16 vCPUs (AMD EPYC).", "r²SCAN+rVV10 relaxation, perturbation theory and Allen–Feldman sums in our DFT code, 2 runs (101 atoms): 823 to 838 s each on 16 vCPUs (AMD EPYC)."]}